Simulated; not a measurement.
{"formula": "Dy5S7", "space_group": "C2/m", "property": "orbital make-up of the electronic states", "method": {"name": "r²SCAN, with Löwdin's projections of the states", "program": "our DFT code", "known_error": "In our tests on 61 crystals, our DFT code and VASP agreed within 0.05 eV on a centre and 1 point on a share nine times in ten, but another choice of orbitals often changes a share by 10 to 60% of itself, and typically moves a centre by 0.1 eV, or by 0.3 for an early metal's d and 0.7 for a metal's p."}, "notes": ["Our DFT code projects the states on free atoms' orbitals, made orthogonal by Löwdin's method, and our own script averages over energy, so counts and shares are approximate.", "A shell's centre is the mean energy of the middle 80% of its filled states, over all its element's atoms, and its marks are the means around their 10% and 90% points. Its count includes its share of the bonds, so a formally empty shell has one too.", "Energies are from the Fermi level, and states are counted down to −17 eV. A shell may have gaps between its marks, so its centre is a mean and needn't be a level. Weight in a distant band can pull a mark far out, and the centre too.", "Densities of states are of both spins, and are converged to about 5%, except beside narrow peaks and in dips. Those at the Fermi level are averaged over about 0.1 eV, so beside a steep edge they take in its tail.", "The rest of the states lies in shells that aren't named, such as most elements' outer s, or in no orbital, as between the atoms. Most metals' empty p shells aren't projected on, so their neighbours' counts and shares take in part of that weight.", "The d shell of Dy is wide enough to take in part of the neighbours' states, so its weight in the filled states and at the Fermi level can be too high.", "The remaining notes are on the crystal's structure and ground state.", "Dy is calculated as trivalent, with its 4f electrons held in the core, so their moment and levels are left out. Its PAW file is pslibrary's, regenerated with an added f projector that was set by agreement with VASP."], "values": {"filled_shells": {"Dy 5d": {"electrons_per_atom": 1.9, "centre_eV": null, "lower_mark_eV": null, "upper_mark_eV": -2.0}, "S 3p": {"electrons_per_atom": 4.7, "centre_eV": -4.44, "lower_mark_eV": -5.9, "upper_mark_eV": -3.1}}, "states_at_the_fermi_level_per_eV_per_atom": 0.11, "mean_states_per_eV_per_atom_in_ranges_from_the_fermi_level": {"−1.5 to 0 eV": 0.056, "−0.3 to 0 eV": 0.11, "0 to 0.3 eV": 0.17, "0 to 1.5 eV": 0.41}, "shares_at_the_fermi_level_percent": {"Dy 5d": 83, "S 3p": 11, "the rest": 6}, "states_at_the_fermi_level_per_eV_per_atom_of_its_element": {"Dy 5d": 0.22, "S 3p": 0.02}}, "structure": {"cell": {"a": 12.82, "b": 3.797, "c": 11.579, "beta": 104.65}, "sites": [["Dy", "2a", 0, 0, 0], ["Dy", "4i", 0.1117, 0, 0.4213], ["Dy", "4i", 0.3001, 0, 0.1878], ["S", "2d", 0, 0.5, 0.5], ["S", "4i", 0.0417, 0, 0.785], ["S", "4i", 0.2592, 0, 0.6473], ["S", "4i", 0.341, 0, 0.9486]], "relaxed_in": "r²SCAN", "starting_structure": "a calculated one from the Materials Project"}, "ground_state": {"method": "r²SCAN", "program": "our DFT code", "energy_above_hull_meV_per_atom": 0, "magnetic_order_without_4f_moments": "none"}, "notes_on_the_results": {"notes": ["Part of Dy 5d lies far down, among the s bands, which pull its lower mark down to −13.6 eV, and can pull its centre too, which comes out at −5.50 eV, so neither is given as a value.", "Within 1.5 eV of the Fermi level the density of states, per eV and atom and averaged over about 0.1 eV, is highest (0.72) at +1.35 eV. Unaveraged, it is under 0.002, as in a gap or a very light band, from about −2.28 to −1.13 eV."]}, "run_times": {"this_property": ["Our DFT code, r²SCAN single point with density of states (12 atoms, 400 k-points, 1,944-point k-mesh for the density of states): 61 s on 16 vCPUs (AMD EPYC)."]}}